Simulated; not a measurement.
{"formula": "La3Ag3Al", "space_group": "C2/m", "property": "magnetic ground state among collinear orders", "method": {"name": "r²SCAN", "program": "dft", "known_error": "On metals with no moment on V to Ni or in an f shell in our tests, it told rightly whether a magnet has a net moment or is an antiferromagnet in 4 of 7, gave moments to 7 of 18 that have no magnetic order, and made weak magnets' moments several times too large. Its competing phases and elements may have used any of our builds. Put on one zero, their energies agreed within 0.13 meV per atom in nine of ten, but about one magnetic run in fifty ended in another state."}, "notes": ["The moments are spins alone, and a site's is that within a sphere whose radius is about 0.4 of its atom's shortest bond.", "A label such as La1 counts that element's sites, in the structure's order.", "The polarisation is averaged over about 0.1 eV."], "caution": "Some of these results are doubtful; see the notes after them.", "structure": {"cell": {"a": 11.247, "b": 4.526, "c": 15.739, "beta": 109.05}, "sites": [["La", "4i", 0.0357, 0, 0.3888], ["La", "4i", 0.1009, 0, 0.9187], ["La", "4i", 0.2565, 0, 0.2363], ["Ag", "4i", 0.3623, 0, 0.4588], ["Ag", "4i", 0.3893, 0, 0.9222], ["Ag", "4i", 0.4511, 0, 0.7601], ["Al", "4i", 0.2521, 0, 0.5996]], "relaxed_in": "r²SCAN", "starting_structure": "a calculated one from the Alexandria database"}, "values": {"magnetic_order": "ferromagnetic", "kind_of_order_is_decided_in_this_method": false, "net_moment_μB_per_formula_unit": 0.74, "magnetisation_T": 0.046, "site_moments_μB": {"La1": 0.04, "La2": 0.1, "La3": 0.1}, "spin_polarisation_at_fermi_level_percent": 4, "list_of_orders": [{"order": "parallel spins", "energy_meV_per_magnetic_atom": 0}, {"order": "no moments", "energy_meV_per_magnetic_atom": 9.4}]}, "ground_state": {"method": "r²SCAN", "program": "dft", "energy_above_hull_meV_per_atom": 49}, "notes_on_the_results": {"notes": ["By their coarse meshes of k-points, the list's energies can be several meV off.", "The magnetic order is undecided, since a rougher run with opposed spins, which are slight within the atomic spheres, ended near or below parallel spins and wasn't followed up. The values are for the lowest of the other states. DFT often gives a metal weak moments that the real one lacks, so this one's may not be real.", "No state is clearly lower than this one, of those found from seven collinear starts. The list's distances and energies, per magnetic atom, are from rougher runs with fewer k-points, on the structure relaxed from parallel spins. With the two compared states relaxed and with the full k-points, the best other state lies 6.7 meV per magnetic atom higher. Most of the moment lies outside the spheres of the atoms that count as magnetic, so these energies aren't couplings between those atoms' spins. One rougher run, whose opposed spins are slight within the atomic spheres, ended 3.4 meV per magnetic atom above parallel spins, and isn't counted among the other states. So parallel spins may lead by less or not at all. The atoms that count as magnetic here are 2/3 of the La."]}}